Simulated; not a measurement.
{"formula": "ThOS", "space_group": "P4/nmm", "property": "the gap in a hybrid whose share of exact exchange follows the crystal's screening", "method": {"name": "a dielectric-dependent hybrid, starting from the crystal as relaxed in r²SCAN", "program": "dft", "run_in": "DD-r²SCANH with spin–orbit coupling", "in_general": "DD-r²SCANH is r²SCAN with a share 1/ε∞ of exact exchange at every range. Elements beyond Ni bring spin–orbit coupling, except beside some lanthanides. Zero-point motion, narrowing wide gaps by up to 1 eV, is omitted. Allowing for both, over 39 solids (Riemelmoser et al., 2026, Nat. Commun. 17, 8323) its mean error was 0.1 eV for gaps under 4.5 eV and 0.4 above. HSE06 rivals it only below 2 eV. The DFT code gives the permittivity and the levels, and our own scripts find the band edges among them.", "caveats": ["This hybrid has no fitted number, but its authors chose r²SCAN as its base by agreement with measured band gaps, and this crystal may have been among those compared."]}, "notes": ["The DFT code calculated the crystal as relaxed in r²SCAN, with no atom moved, in the dielectric-dependent hybrid DD-r²SCANH, which here is r²SCAN with 14.9% exact exchange at every range."], "caution": "Some of these results are doubtful; see the notes after them.", "structure": {"origin_choice": 2, "cell": {"a": 3.977, "c": 6.772}, "sites": [["Th", "2c", 0.25, 0.25, 0.1995], ["O", "2a", 0.75, 0.25, 0], ["S", "2c", 0.25, 0.25, 0.6393]], "relaxed_in": "r²SCAN", "starting_structure": "a measured one from the Crystallography Open Database"}, "values": {"band_gap_by_DD-r²SCANH_in_eV": 2.3, "excess_of_the_least_direct_gap_over_the_band_gap_by_DD-r²SCANH_in_eV": 0, "electronic_permittivity_by_r²SCAN": 6.7}, "notes_on_the_results": {"notes": ["That share is the inverse of the electronic permittivity, which by perturbation theory in r²SCAN is 6.70, the mean of the principal values 6.42, 6.84 and 6.84.", "Band gap in DD-r²SCANH, with spin–orbit coupling: 2.30 eV, direct, at Γ. Without the coupling the band gap is 2.43 eV.", "This crystal may have f levels at a band edge. None of the solids behind this hybrid's stated error does, so its error here may be larger."]}, "run_times": {"this_calculation": ["r²SCAN DFPT permittivity and Born charges with their ground state (6 atoms, 128 k-points, further k-points of its own for the field's response): 68 s on 4 vCPUs (Intel Xeon).", "r²SCAN-based global hybrid single point (6 atoms, 108 k-points): 14 s on 16 vCPUs (AMD EPYC).", "r²SCAN-based global hybrid+SOC single point (6 atoms, 108 k-points): 2.1 min on 16 vCPUs (Intel Xeon).", "Together these used 41 vCPU-minutes."]}}